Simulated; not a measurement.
{"formula": "YOsB2", "space_group": "Pnma", "property": "optical response and colour of a metal", "method": {"name": "r²SCAN", "program": "dft", "known_error": "In our tests on 21 metals, its reflectance near 633 nm missed the measured one by 4 percentage points in the median, but by 19 to 28 in copper, TiN and AuAl₂, and in an earlier test by 38 in VN."}, "notes": ["The spectrum is that of independent particles, without local fields or spin–orbit coupling. The free electrons' damping isn't calculated, but taken as 0.1 eV. The transitions between bands are smeared by 0.1 eV, and their lifetimes, which would smooth peaks and dips, are left out.", "A reflectance is a flat surface's at normal incidence, and the colour is that of its mirror reflection in daylight. They and ε are means over polarisations. The film is free-standing and has that mean ε, and the sunlight is AM1.5G. The sphere is far smaller than the wavelength, and a value for a range is a mean over photon energy.", "The lowest plasmon is taken as the first energy at which ε₁ rises through zero with an ε₂ under 2, or under 5 if that zero is sharp. The strongest peak of energy loss can lie far higher. Over 8 eV ε₁ often grazes zero, so the plasmon can be many eV wide, and another zero could have counted. Its energy hasn't been tested against measurement."], "structure": {"cell": {"a": 5.89, "b": 5.306, "c": 6.371}, "sites": [["Y", "4c", 0.0099, 0.25, 0.1649], ["Os", "4c", 0.1765, 0.25, 0.6806], ["B", "8d", 0.1365, 0.5826, 0.4599]], "relaxed_in": "r²SCAN", "starting_structure": "a calculated one from the Materials Project"}, "values": {"unscreened_plasma_energy_of_free_electrons_eV": 1.95, "least_unscreened_plasma_energy_over_polarisations_eV": 1.69, "polarisation_of_plasmon_and_onset": "along a", "lowest_plasmon_eV": 20.17, "interband_onset_eV": null, "reflectance_percent": {"450 nm": 44, "550 nm": 48, "633 nm": 49, "650 nm": 49}, "permittivity_at_633_nm": {"ε1": 8.5, "ε2": 19}, "interband_ε2": {"0.5 eV": 60, "0.75 eV": 26, "1 eV": 16, "1.25 eV": 16, "1.5 eV": 21, "2 eV": 19, "3 eV": 12, "5 eV": 9.7}, "colour_CIELAB": {"L*": 75, "a*": -2, "b*": 4, "C*": 4}, "sunlight_absorbed_by_an_opaque_piece_percent": 52, "daylight_through_a_10_nm_film_percent": 24, "width_of_hyperbolic_range_eV": 0.0, "absorption_of_a_small_sphere_in_water_um2_per_um3": {"400 to 700 nm": 13, "700 to 1350 nm": 4.6}, "mean_interband_ε2_from_800_to_2500_nm": 24}, "ground_state": {"method": "r²SCAN", "program": "dft", "energy_above_hull_meV_per_atom": 0, "magnetic_order": "none"}, "notes_on_the_results": {"notes": ["The free electrons' plasma energy is 1.95 eV (2.2 along a, 2.0 along b and 1.7 along c). The plasmon is given for light polarised along a, where the crystal conducts best. That polarisation's ε₁ first rises through zero at 0.31 eV, but with an ε₂ of 53 that is too damped to count as a plasmon. The lowest zero that is sharp, or has little loss, is the plasmon at 20.17 eV.", "Up to 8 eV, the mean ε₂ of the transitions between bands has a local peak of 21 at 1.6 eV. For light polarised along a, the ε₂ of the transitions between bands is already over 1 at 0.3 eV, the lowest energy that is looked at, so no onset is given. A clear window, in which it stays under 1 just above the plasmon, is looked for only where the plasmon lies under 5 eV.", "At 633 nm, depending on the polarisation, it reflects 47% along a, 52% along b and 46% along c, a contrast of 6 points.", "The absorption of a small sphere of it in water has no strong, clear peak between 0.5 and 5 eV, but rises to 39 μm² per μm³ by 5 eV. The sphere's plasmon needs ε₁ near −3.5 and a small ε₂.", "From 5.52 eV to 6.67 eV, ε₁ is negative for one polarisation and positive for another, and that is the widest of several such stretches. But to count as hyperbolic it has to be larger in size than ε₂ in both, and no such range is 0.05 eV wide. Within that stretch it comes nearest at 5.88 eV, where ε is −1.0 + 9.7i along a, 2.3 + 8.3i along b and 1.9 + 9.4i along c."]}, "run_times": {"this_property": ["r²SCAN single point with independent-particle optics (16 atoms, 300 k-points, 104 empty bands): 57 min on 4 vCPUs (AMD EPYC)."]}}